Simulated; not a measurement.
{"property": "capture of carriers at a defect's level", "host": "diamond", "formula": "C", "space_group": "Fd-3m", "defect": "a vacancy of C", "symbol": "v_C", "level": "(+2/+1)", "series": ["Capture at the levels of v_C in diamond", "Capture at the (+2/+1) level of v_C in diamond, alone and with a neighbouring defect", "Capture at the (+2/+1) level of defects on a site of C in diamond", "Capture at the (+2/+1) level of a vacancy on a group-IV site, in several hosts"], "method": "Every value is calculated by DFT, and not measured, in our plane-wave PAW DFT code. Each is under its method's name: the screened hybrid HSE06; DD-r²SCAN, which is r²SCAN with a share of 1/ε∞ = 0.173 of unscreened exact exchange; the middle-range hybrid HISS; or plain r²SCAN, whose gap is too narrow. The cell has 216 sites, on r²SCAN's lattice, with a shifted 2×2×2 k-mesh and smooth cutoffs centred on 390 eV (HSE06, DD-r²SCAN, HISS and r²SCAN). Each charge's start came from a search of many sites, shapes and spins in r²SCAN and HSE06, on an earlier build. HSE06 relaxed those starts. To find two states that a downhill path joins, one charge's structure is then given the other charge and relaxed. Each method relaxed both states at those spins, and followed each along the line through the minima, with closed shells kept unpolarised. Lower electronic states were searched for at both minima's structures, and not at the other points. The points take a looser SCF tolerance than the default, which moved a test's energy by under 0.2 meV. Where the carrier leaves its orbital on the defect, the difference of the two curves is extended as a straight line. Levels have Kumagai and Oba's correction (Phys. Rev. B 89, 195205), and count from that method's own band edges. Cross-sections follow Alkauskas, Yan and Van de Walle (Phys. Rev. B 90, 075202), on each method's anharmonic curves. All take HSE06's electron–phonon coupling with the bands within 26 meV of the edge, uncorrected for the cell's charge, and a point charge's Sommerfeld factor at HSE06's harmonic mean mass. That analysis is by our own code. There is no spin–orbit coupling, dispersion term, vibrational entropy or narrowing of the gap by vibrations.", "lab_check": {"result": "This kind missed most of the marks that were set before it was compared with measurements. Only its levels passed. The figures are HSE06's, mostly for Si, Ge and GaN, and no gate oxide or silicon nitride was checked.", "levels": "Passed in HSE06 and DD-r²SCAN, and missed in the other two. 55 of 57 were found, and missed by 0.13 eV on average (10% of the gap), and by up to 0.67. DD-r²SCAN's missed by 0.13, HISS's by 0.18 and r²SCAN's by 0.28. Differences within a host missed by 0.14 eV, which is 90% of their mean size, though those over 0.2 eV had the right sign in 93% of pairs. The only three in oxides (Ga₂O₃ and ZnO) were all about 0.4 eV too shallow (34 to 71% of their depth). HSE06's gaps of GaN and AlN are 8% too narrow, and the other hybrids' 5 to 16% too wide. Oxides' gaps may be further off.", "relaxation_energies": "Missed. 20 were too large by 0.17 eV on average (53% of the measured mean), as an offset and not a factor, and the other hybrids' were larger still. In GaN about 0.07 eV of that comes from how the measured ones are defined. Changes within a host were good to 28%, and those over 0.1 eV had the right sign in 96% of pairs. Ten phonon energies were 37% too low, largely as they leave out the ions beyond the cell.", "light": "Missed. All 16 energies were too low, by 0.45 eV on average (17%; DD-r²SCAN's missed by 12% and HISS's by 11%) and by up to 1.3 in ZnO, though changes over 0.2 eV within a host all had the right sign. Ten widths in GaN were within 11% on average, but their order was unreliable.", "cross_sections": "Missed badly. 30 of 44 got a value. The 16 that release under three times their relaxation energy were off by a median factor of 10, and by up to 10⁵. The other 14 were off by a median factor of about 6,000, and by up to 10¹⁰ or more, nearly all too low, as were all 7 at attractive centres.", "barriers": "Missed. The cross-sections' own had a value for only 11, which missed by 0.02 eV on average, or as much as their size. Of the 16 classical barriers on the curves, 8 were under 0.1 eV, and the rest were 0.12 to 2.3 eV. So a high barrier or a small cross-section here doesn't show that the real capture is slow."}, "known_error": "A random sample, of 69 levels of 25 defects, was repeated in HSE06 in a cell about twice as large, at one k-point. In gaps over 2 eV the levels moved by 0.3% of the gap on average, the relaxation energies by 1.5% of their mean and the barriers by 5% of theirs. In narrower gaps those were 1.3%, 7% and 27%, the last mostly in a few cases. Cross-sections typically moved under twofold, but at worst by over 10⁵ (in Ge). By the later, fuller set of those repeats, about one in nine distances between the minima, and one in seven Huang–Rhys factors, moved by 10% or more. Searching 26 crossings in all coordinates changed their barriers by about 20% of their mean, and lowered 5 by over 0.1 eV. In a small cell, VASP's HSE06 repeated 172 sums of the two relaxation energies to 0.3% of their mean in the wider gaps, and to 0.5% in the narrower. In one more it ended in another electronic state, and was 55% higher. A barrier that rests on an extended curve is rough. Searching 61 defects again, with three times the random moves, found a lower state at 7 of their 183 stable charges (4%).", "definitions": "Q is the mass-weighted distance along the straight line from the higher charge's minimum (x = 0) to the lower's (x = 1). A charge's relaxation energy is its energy at the other's structure above its own minimum. Its phonon energy is from the cell's curvature along Q about that minimum, and its Huang–Rhys factor counts the phonons in its relaxation. A barrier on the curves is the least classical energy at which the two states meet, with the carrier at its band's edge. Tunnelling or a crossing off the line can make a real activation energy far lower, and a repulsive centre's field adds to it. Marcus's is (released − λ)²/4λ, for the mean relaxation energy λ, where the two are within twofold. A capture is inverted if it releases more than the final charge's relaxation energy. Light's energies are vertical ones, between the level and that band's edge. They're given where they lie in the gap and both charges keep the carrier on the defect, and don't show that it glows. A width is at half height, for a Gaussian. It takes one vibration along the line for all those in the cell, and so is narrower than they would give wherever soft and stiff ones both take part. A cross-section is for direct capture by many phonons alone, into one final structure, and is the coefficient over √(3kT/m), with the density-of-states mass. It leaves out capture through excited or hydrogen-like states, other vibrations, Auger capture and light, so a real one can be far larger. The carrier is taken to be in its band, though many oxides trap holes by themselves. A host's atom between the sites, with an empty site beside it, has sometimes just swung aside by about 1 Å, with its bonds whole. A small v is a vacancy.", "notes_with_values_in_HSE06_unless_they_name_another_method": ["Some of these results are doubtful; see the notes after them."], "band_gap_eV": {"HSE06": 5.29, "DD-r²SCAN": 5.59, "HISS": 6.02, "r²SCAN": 4.36}, "level_above_valence_band_eV": {"HSE06": 0.27, "DD-r²SCAN": 0.23, "HISS": 0.3, "r²SCAN": -0.12}, "distance_between_the_minima_u½Å": {"HSE06": 0.33, "DD-r²SCAN": 0.32, "HISS": 0.31, "r²SCAN": 0.32}, "longest_move_of_an_atom_Å": {"HSE06": 0.03, "DD-r²SCAN": 0.03, "HISS": 0.03, "r²SCAN": 0.03}, "states": [{"charge": 2, "net_spin_μB": 0, "structure_in_HSE06": "A 4-fold site of C is empty.", "relaxation_energy_eV": {"HSE06": 0.12, "DD-r²SCAN": 0.13, "HISS": 0.13, "r²SCAN": 0.11}, "phonon_energy_meV": {"HSE06": 97, "DD-r²SCAN": 101, "HISS": 105, "r²SCAN": 95}, "Huang_Rhys_factor": {"HSE06": 1.3, "DD-r²SCAN": 1.2, "HISS": 1.2, "r²SCAN": 1.1}}, {"charge": 1, "net_spin_μB": 1, "structure_in_HSE06": "A 4-fold site of C is empty.", "relaxation_energy_eV": {"HSE06": 0.12, "DD-r²SCAN": 0.12, "HISS": 0.13, "r²SCAN": 0.11}, "phonon_energy_meV": {"HSE06": 96, "DD-r²SCAN": 102, "HISS": 106, "r²SCAN": 95}, "Huang_Rhys_factor": {"HSE06": 1.3, "DD-r²SCAN": 1.2, "HISS": 1.2, "r²SCAN": 1.1}}], "electron_capture": {"reaction": "v_C(+2) + e⁻ → v_C(+1)", "centre": "attractive", "energy_released_eV": {"HSE06": 5.03, "DD-r²SCAN": 5.35, "HISS": 5.72, "r²SCAN": 4.48}, "barrier_rests_on_an_extended_curve_in": "HSE06, DD-r²SCAN, HISS and r²SCAN", "barrier_on_the_curves_eV": {"HSE06": "over 2.5", "DD-r²SCAN": "over 2.5", "HISS": "over 2.5", "r²SCAN": "over 2.5"}, "Marcus's_barrier_eV": {"HSE06": "over 2.5", "DD-r²SCAN": "over 2.5", "HISS": "over 2.5", "r²SCAN": "over 2.5"}, "emitted_light_eV": {"HSE06": 4.91, "DD-r²SCAN": 5.23, "HISS": 5.59}, "its_width_at_0_K_eV": {"HSE06": 0.25, "DD-r²SCAN": 0.26, "HISS": 0.27}, "absorbed_light_that_frees_the_carrier_eV": {"HSE06": 5.15, "DD-r²SCAN": 5.48, "HISS": 5.85}, "doubts_on_the_cross_section": "In HSE06 the capture releases over three times its relaxation energy, where one vibration gives far too little, and other routes usually take over. An attractive centre often captures much faster through its hydrogen-like states.", "direct_multiphonon_cross_section_at_300_K_cm²": {"HSE06": "under 1e-24", "DD-r²SCAN": "under 1e-24", "HISS": "under 1e-24", "r²SCAN": "under 1e-24"}, "in_HSE06": {"coupling_eV_per_u½Å": 0.031, "coupling_taken_at": "v_C(+1)", "Sommerfeld_factor_at_300_K": 34.0}}, "hole_capture": {"reaction": "v_C(+1) + h⁺ → v_C(+2)", "centre": "repulsive", "energy_released_eV": {"HSE06": 0.27, "DD-r²SCAN": 0.23, "HISS": 0.3, "r²SCAN": -0.12}, "barrier_on_the_curves_eV": {"HSE06": 0.04, "DD-r²SCAN": 0.02, "HISS": 0.05}, "Marcus's_barrier_eV": {"HSE06": 0.04, "DD-r²SCAN": 0.02, "HISS": 0.06, "r²SCAN": 0.12}, "emitted_light_eV": {"HSE06": 0.14, "DD-r²SCAN": 0.11, "HISS": 0.17}, "absorbed_light_that_frees_the_carrier_eV": {"HSE06": 0.39, "DD-r²SCAN": 0.36, "HISS": 0.43}, "doubts_on_the_cross_section": "The coupling is that of one of several orbitals of nearly the same energy, so the carrier's own may differ.", "direct_multiphonon_cross_section_at_300_K_cm²": {"HSE06": 3.1e-19, "DD-r²SCAN": 3.1e-19, "HISS": 2.4e-19}, "its_range_among_the_hybrids_in_decades": 0.1, "in_HSE06": {"coupling_eV_per_u½Å": 0.035, "coupling_taken_at": "v_C(+2)", "Sommerfeld_factor_at_300_K": 0.00097, "coefficient_at_300_K_cm³_per_s": 4.6e-12, "cross_section_cm²": {"150 K": 3.7e-20, "450 K": 8.1e-19}, "its_activation_energy_near_300_K_eV": 0.07}}, "agreement_between_methods": {"the_level_lies": {"in the gap's lower half": "HSE06, DD-r²SCAN and HISS", "outside the gap": "r²SCAN"}, "the_lower_barrier_on_the_curves_is": {"the hole's": "HSE06, DD-r²SCAN, HISS and r²SCAN"}, "the_electron's_capture_is": {"inverted": "HSE06, DD-r²SCAN, HISS and r²SCAN"}, "the_hole's_capture_is": {"inverted": "HSE06, DD-r²SCAN and HISS", "not inverted": "r²SCAN"}, "range_of_λ_among_the_hybrids_as_percent_of_its_mean": 5}, "atoms_in_HSE06": {"orbital_that_takes_the_carrier": "By Löwdin's projections at x = 0.5 and one k-point, which can make like atoms differ, it has 33% on C3 (mostly p) and 32% on C4 (mostly p), and 6% on the half of the atoms that is furthest from the defect.", "bonds_and_near_distances_that_change_most_Å_from_+2_to_+1": ["C1–C4 2.779 → 2.734", "C4–C2 2.779 → 2.735", "C1–C2 2.778 → 2.734", "C13–C9 1.580 → 1.550", "C6–C15 1.580 → 1.550", "C10–C11 1.580 → 1.561", "C12–C7 1.580 → 1.561", "C8–C14 1.580 → 1.561", "C5–C16 1.580 → 1.561"], "shortest_distances_between_a_vacancy's_neighbours_Å": ["C–C 2.78 → 2.73 (2.52 in the perfect crystal)", "C–C 2.78 → 2.73 (2.52 in the perfect crystal)", "C–C 2.78 → 2.73 (2.52 in the perfect crystal)", "C–C 2.78 → 2.73 (2.52 in the perfect crystal)", "C–C 2.78 → 2.73 (2.52 in the perfect crystal)", "C–C 2.78 → 2.78 (2.52 in the perfect crystal)"], "columns": "atom | place at x = 0, in Å from the defect's middle | move to x = 1, in Å | moments at x = 0 and 1, in μB", "nearest_atoms": ["C1 | -0.98 0.98 -0.98 | 0.01 -0.01 0.02 | 0.00 -0.09", "C2 | 0.98 0.98 0.98 | -0.02 -0.01 -0.01 | 0.00 -0.09", "C3 | 0.98 -0.98 -0.98 | 0.00 0.03 0.00 | 0.00 0.40", "C4 | -0.98 -0.98 0.98 | 0.00 0.03 0.00 | 0.00 0.40", "C5 | -1.77 -1.77 -0.01 | -0.01 0.00 0.01 | 0.00 0.03", "C6 | -1.77 0.01 1.77 | -0.02 -0.01 0.02 | 0.00 0.03", "C7 | -0.01 -1.77 -1.77 | 0.01 0.00 -0.01 | 0.00 0.03", "C8 | 0.01 -1.77 1.77 | -0.01 0.00 0.01 | 0.00 0.03", "C9 | 1.77 0.01 -1.77 | 0.02 -0.01 -0.02 | 0.00 0.03", "C10 | 1.77 -1.77 0.01 | 0.01 0.00 -0.01 | 0.00 0.03", "C11 | 2.68 -2.68 -0.90 | 0.00 0.01 0.01 | 0.00 0.03", "C12 | 0.90 -2.68 -2.68 | -0.01 0.01 0.00 | 0.00 0.03", "C13 | 2.68 -0.90 -2.68 | 0.01 0.01 -0.01 | 0.00 0.03", "C14 | -0.90 -2.68 2.68 | 0.01 0.01 0.00 | 0.00 0.03", "C15 | -2.68 -0.90 2.68 | -0.01 0.01 0.01 | 0.00 0.03", "C16 | -2.68 -2.68 0.90 | 0.00 0.01 -0.01 | 0.00 0.03"]}, "curves_in_HSE06": {"columns": "x | Q in u½Å | the cell's energy in eV above its own minimum, of v_C(+2) | of v_C(+1). Brackets mark a point that the curve leaves out, as one charge's electrons are changing their state there or before it, and a dash one that wasn't obtained.", "points": ["-4.72 | -1.57 | 2.591 | –", "-3.43 | -1.14 | 1.393 | –", "-2.23 | -0.74 | 0.594 | (0.916)", "-1.06 | -0.35 | 0.138 | 0.505", "0.00 | 0.00 | 0.000 | 0.120", "0.25 | 0.08 | 0.008 | 0.068", "0.50 | 0.17 | 0.031 | 0.030", "0.75 | 0.25 | 0.070 | 0.008", "1.00 | 0.33 | 0.125 | 0.000", "2.07 | 0.69 | 0.542 | 0.143", "3.19 | 1.06 | 1.299 | 0.607", "4.31 | 1.43 | 2.393 | 1.407", "5.46 | 1.81 | 3.887 | 2.608"]}, "host_crystal": {"primitive_cell_Å": ["0.0000 1.7799 -1.7799", "-1.7799 -1.7799 0.0000", "0.0000 1.7799 1.7799"], "supercell_matrix": [[-3, 0, 3], [-3, 0, -3], [-3, -6, -3]], "nearest_image_Å": 10.7, "means_over_directions_in_r²SCAN": {"optical_permittivity": 5.78, "static_permittivity": 5.78}, "masses_of_one_band_and_valley_in_HSE06": {"electron": {"density_of_states": 0.48, "harmonic_mean": 0.37}, "hole": {"density_of_states": 0.61, "harmonic_mean": 0.33}}}, "notes_on_the_results": {"notes_with_values_in_HSE06_unless_they_name_another_method": ["In r²SCAN the level lies outside the gap, so one of the two charges would give up its carrier to a band."]}, "run_times": ["HSE06 relaxation and search for lower electronic states in our DFT code, 3 runs (215 atoms): 17 to 31 s each on one H200.", "HSE06 in our DFT code: both charges' relaxations, the points of both curves, and the searches for lower electronic states (215 atoms): 200 s on one H200.", "HSE06 relaxation of the perfect supercell, and band edges in the primitive cell, in our DFT code (216 atoms): 9 s on one H200.", "HSE06 electron–phonon couplings with the band edges in our DFT code (215 atoms): 107 s on one H200.", "DD-r²SCAN in our DFT code: both charges' relaxations, the points of both curves, and the searches for lower electronic states (215 atoms): 226 s on one H200.", "DD-r²SCAN relaxation of the perfect supercell, and band edges in the primitive cell, in our DFT code (216 atoms): 15 s on one H200.", "HISS in our DFT code: both charges' relaxations, the points of both curves, and the searches for lower electronic states (215 atoms): 247 s on one H200.", "HISS relaxation of the perfect supercell, and band edges in the primitive cell, in our DFT code (216 atoms): 27 s on one H200.", "r²SCAN in our DFT code: both charges' relaxations, the points of both curves, and the searches for lower electronic states (215 atoms): 964 s on 32 vCPUs (AMD EPYC).", "r²SCAN relaxation of the perfect supercell, and band edges in the primitive cell, in our DFT code (216 atoms): 27 s on 32 vCPUs (Intel Xeon)."]}